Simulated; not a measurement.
{"material": "amorphous Ge₂₂Sb₂₀Te₃₃Se₂₅", "nominal_atomic_percent": {"Ge": 22.0, "Sb": 20.0, "Se": 25.0, "Te": 33.0}, "how_its_cells_were_made": "A learned potential (a NEP) cooled 6 melts of about 100 atoms (starting temperature 1200 K) at 0.7 K/ps, under 0.3 GPa, and another, PET-MAD, annealed them. VASP, in r²SCAN+rVV10 without spin, then relaxed each glass's atoms and volume at 0 K. The melts were cooled under a load, which was chosen to bring six trial glasses near their measured densities. So fast a quench leaves more disorder than a real glass has, and the composition may really crystallise or unmix.", "cell": "Number 1 of 6. One cell's values scatter about the glass's.", "atoms_in_the_cell": {"Ge": 22, "Sb": 20, "Se": 25, "Te": 33}, "structure": {"method": "A learned potential's quench, last relaxed in r²SCAN+rVV10 by our DFT code.", "cubic_cell_side_angstrom": 14.64, "positions_angstrom": {"Ge": [[12.47, 1.25, 13.38], [6.69, 6.02, 13.04], [0.09, 11.05, 5.73], [14.5, 14.21, 11.01], [13.23, 4.82, 0.32], [3.67, 9.57, 8.06], [10.4, 0.65, 1.48], [3.5, 6.62, 11.27], [11.32, 4.07, 3.42], [6.83, 11.17, 6.69], [9.16, 6.86, 9.6], [7.9, 13.54, 3.79], [6.21, 2.95, 11.26], [10.23, 5.54, 6.42], [3.52, 3.68, 8.1], [11.52, 3.44, 13.8], [3.43, 13.09, 13.81], [1.48, 0.58, 6.9], [13.77, 13.67, 5.48], [3.28, 12.33, 5.61], [14.47, 10.13, 12.99], [6.05, 7.58, 7.63]], "Sb": [[10.15, 11.81, 1.2], [3.89, 0.08, 10.05], [7.24, 10.88, 10.56], [8.23, 0.06, 11.45], [0.57, 7.27, 8.98], [13.15, 7.66, 3.94], [5.61, 0.85, 0.52], [4.07, 1.85, 4.39], [11.44, 11.91, 11.26], [11.57, 8.29, 13.78], [5.97, 6.72, 3.22], [0.57, 11.68, 2.06], [12.76, 2.08, 7.07], [7.62, 2.89, 3.41], [1.58, 7.56, 0.51], [10.09, 3.81, 11.5], [6.32, 9.49, 0.5], [0.67, 3.51, 1.46], [10.99, 10.73, 5.43], [3.58, 5.89, 13.97]], "Se": [[3.02, 0.3, 0.57], [11.39, 6.43, 8.73], [11.8, 6.03, 1.8], [2.03, 3.79, 13.94], [8.96, 5.09, 3.9], [5.31, 11.51, 8.86], [12.54, 12.07, 3.84], [13.55, 12.52, 12.79], [8.93, 13.97, 0.2], [12.6, 0.08, 0.85], [9.24, 6.41, 11.97], [1.71, 1.29, 9.26], [0.04, 1.47, 12.67], [5.67, 5.28, 10.79], [4.42, 8.51, 2.11], [5.78, 14.29, 2.94], [1.97, 11.45, 7.48], [7.22, 1.57, 9.57], [8.68, 12.83, 9.56], [9.96, 0.21, 3.77], [7.58, 13.55, 6.11], [13.08, 9.88, 0.5], [8.27, 11.31, 3.0], [4.92, 10.69, 5.12], [10.01, 2.97, 1.01]], "Te": [[9.02, 9.35, 8.88], [3.98, 1.99, 12.1], [11.46, 14.11, 7.38], [7.65, 5.39, 8.06], [1.71, 13.64, 3.85], [4.17, 14.57, 6.67], [4.21, 5.88, 6.47], [9.23, 10.25, 13.67], [1.88, 3.16, 5.97], [14.29, 6.51, 13.28], [2.06, 9.2, 10.35], [12.45, 9.15, 11.18], [13.04, 9.09, 6.63], [11.17, 0.58, 11.15], [1.45, 9.69, 3.82], [1.4, 5.84, 2.76], [10.1, 2.93, 7.14], [1.78, 4.84, 9.9], [5.93, 12.87, 13.28], [7.15, 8.35, 5.28], [2.25, 12.88, 11.46], [12.6, 4.83, 10.37], [7.93, 7.31, 1.26], [6.22, 2.98, 5.85], [5.6, 8.47, 12.53], [2.63, 10.87, 0.2], [13.22, 1.49, 4.34], [5.25, 3.55, 1.92], [7.77, 2.8, 13.3], [12.91, 5.28, 5.44], [12.84, 12.14, 8.78], [1.86, 7.41, 6.46], [10.5, 8.62, 3.65]]}}, "density": {"method": "The volume that VASP's r²SCAN+rVV10 gave after the learned potential's quench.", "known_error": "It was about 4% under the measured density in 32 chalcogenide glasses and films.", "g_per_cm3": 5.41}, "thermal_conductivity": {"method": "Calculated by the harmonic theory of Allen and Feldman, in r²SCAN+rVV10 without spin, by our plane-wave PAW DFT code. That relaxed the cell's atoms again at its volume, to 0.003 eV/Å, and found its force constants by perturbation theory, at 300 eV and Γ. They were interpolated to 4×4×4 wavevectors, with the long-ranged forces of the Born charges. A mode's diffusivity sums its couplings to the others by the heat flux, and we gave that sum's delta function a Gaussian's standard deviation of 0.31 meV, which is four spacings of the lower half of the modes. The modes have Bose–Einstein statistics, and the structure is frozen at every temperature. Anharmonicity, the long free paths of sound waves, any electrons' heat and a film's interfaces are left out.", "known_error": "It usually reads low, and it failed its check on changes. For about 35 chalcogenide glasses and films at room temperature, it gave a median of about 0.75 of the measured value, and 0.6 to 1.15 for eight in ten. Most bulk selenides read about 0.7, as did Ge₂Sb₂Te₅, the best-measured film, while one laboratory's films and two Te-rich glasses mostly read high. It followed the changes among bulk Ge–Ga–Se glasses, but among like tellurides it did worse than assuming none. Other temperatures are unchecked, and many such glasses soften or crystallise below 600 K.", "cautions": ["Some of these results are doubtful; see the notes after them."], "at_300_k_w_per_m_k": 0.155, "along_x_y_and_z_at_300_k_w_per_m_k": [0.149, 0.165, 0.15], "by_temperature_w_per_m_k": {"100 K": 0.143, "150 K": 0.15, "200 K": 0.153, "250 K": 0.154, "300 K": 0.155, "400 K": 0.155, "500 K": 0.156, "600 K": 0.156}, "notes_on_the_results": {"cautions": ["In this cell, some interpolated modes away from Γ are imaginary, and are left out.", "In this cell, halving or doubling the Gaussian changes the value at 300 K by 14%.", "In this cell, halving or doubling the Gaussian changes the value at 100 K by 16%."]}}, "dielectric_response": {"method": "Perturbation theory in r²SCAN+rVV10 by our DFT code, on one shifted k-point, with the ions' part from the harmonic modes at Γ. One soft mode can dominate that part in a cell.", "known_error": "These weren't checked against measurements, and defect levels in a quenched cell's gap can inflate them. In 99 chalcogenide cells the electronic constant was a median 6% above that of a method in VASP, and the static one 9%. In this cell, the program warned that the k-points may be too few for this response.", "electronic_dielectric_constant": 14.9, "static_dielectric_constant": 34.3, "mean_born_charges_e": {"Ge": 2.32, "Sb": 2.88, "Se": -2.07, "Te": -1.72}}, "run_times": ["r²SCAN+rVV10 relaxation, perturbation theory with a field and Allen–Feldman sums in our DFT code (100 atoms): 1,180 s on 16 vCPUs (AMD EPYC)."]}